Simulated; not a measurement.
{"material": "amorphous LaScO₃", "nominal_atomic_percent": {"La": 20.0, "O": 60.0, "Sc": 20.0}, "how_its_cells_were_made": "The learned potential PET-MAD-S 1.6 cooled 6 melts of about 100 atoms (starting temperature 3600 to 4000 K) at 80 to 88 K/ps, with its pressure corrected to DFT's, to 45% of their starting temperature, and then to 300 K in a few ps. VASP, in r²SCAN+rVV10 without spin, then relaxed each glass's atoms and volume at 0 K. Springs kept the hot anions from pairing. So fast a quench leaves more disorder than a real glass has, and the composition may really crystallise or unmix.", "cell": "Number 3 of 6. One cell's values scatter about the glass's.", "atoms_in_the_cell": {"La": 20, "O": 60, "Sc": 20}, "structure": {"method": "A learned potential's quench, last relaxed in r²SCAN+rVV10 by our DFT code.", "cubic_cell_side_angstrom": 11.28, "positions_angstrom": {"La": [[10.0, 10.57, 7.22], [7.05, 5.33, 0.5], [6.24, 9.78, 0.44], [1.14, 6.61, 9.25], [2.42, 7.51, 1.27], [1.34, 1.44, 2.46], [3.58, 10.14, 6.61], [7.84, 4.63, 4.09], [9.77, 7.06, 6.35], [2.87, 6.91, 5.77], [0.58, 4.14, 6.92], [8.81, 7.46, 9.59], [4.37, 4.34, 3.34], [1.11, 1.58, 9.23], [8.09, 9.66, 4.07], [4.13, 3.7, 6.85], [2.55, 4.16, 0.05], [4.71, 7.39, 9.16], [10.71, 10.26, 0.6], [0.84, 5.04, 3.5]], "O": [[5.0, 8.15, 6.74], [6.25, 5.66, 2.63], [10.26, 5.7, 8.42], [9.95, 9.89, 2.73], [1.54, 10.22, 2.31], [5.44, 2.4, 4.76], [3.19, 6.34, 10.57], [3.81, 7.59, 3.49], [6.09, 0.71, 2.0], [8.2, 10.56, 8.95], [7.44, 7.35, 4.81], [5.24, 5.64, 5.22], [2.48, 8.34, 8.0], [2.71, 4.52, 4.9], [0.45, 6.12, 5.62], [2.52, 5.42, 7.59], [8.4, 11.23, 0.49], [4.51, 0.37, 11.17], [0.27, 2.8, 4.82], [3.95, 9.39, 1.24], [10.08, 1.72, 2.46], [9.69, 8.2, 0.27], [3.8, 2.27, 2.09], [6.6, 1.64, 10.17], [7.8, 3.24, 1.9], [0.44, 7.47, 2.78], [10.8, 8.5, 8.28], [11.02, 0.17, 4.91], [4.88, 10.39, 4.33], [9.42, 5.24, 0.16], [0.86, 3.99, 9.63], [9.75, 2.42, 10.94], [2.85, 11.04, 9.23], [1.47, 9.1, 10.76], [10.05, 2.73, 8.09], [6.65, 7.39, 10.67], [5.54, 5.37, 8.14], [6.56, 2.72, 7.44], [8.5, 2.72, 5.58], [7.95, 0.79, 3.98], [8.13, 5.31, 6.33], [6.71, 8.68, 2.41], [7.65, 7.97, 7.66], [2.08, 2.41, 7.07], [5.27, 3.94, 0.01], [4.15, 2.57, 9.07], [9.76, 5.15, 2.86], [2.78, 5.28, 2.04], [1.15, 11.07, 7.21], [10.86, 11.14, 9.53], [5.41, 0.22, 7.2], [2.12, 9.15, 4.93], [1.55, 0.93, 0.23], [7.83, 10.81, 6.27], [2.78, 0.77, 4.35], [10.08, 9.0, 5.32], [5.42, 9.75, 9.32], [7.91, 4.25, 9.4], [0.67, 6.25, 0.26], [0.68, 3.54, 1.62]], "Sc": [[1.22, 9.7, 8.83], [10.01, 4.08, 9.77], [6.0, 3.51, 9.32], [6.85, 1.34, 5.91], [10.4, 6.7, 1.35], [6.76, 9.86, 7.77], [1.35, 1.15, 5.67], [9.92, 3.49, 1.4], [4.72, 0.99, 3.57], [0.22, 9.35, 3.87], [5.83, 7.37, 3.57], [2.8, 10.63, 0.05], [4.79, 0.61, 9.18], [8.55, 0.95, 10.07], [8.05, 1.24, 2.06], [9.83, 1.65, 4.45], [5.31, 1.96, 0.65], [3.34, 9.58, 3.35], [8.33, 3.66, 7.41], [6.43, 6.59, 6.55]]}}, "density": {"method": "The volume that VASP's r²SCAN+rVV10 gave after the learned potential's quench.", "known_error": "It was 4% from the measured density (root mean square) in 45 oxide glasses and dense films.", "g_per_cm3": 5.36}, "thermal_conductivity": {"method": "Calculated by the harmonic theory of Allen and Feldman, in r²SCAN+rVV10 without spin, by our plane-wave PAW DFT code. That relaxed the cell's atoms again at its volume, to 0.003 eV/Å, and found its force constants by perturbation theory, at 500 eV and Γ. They were interpolated to 4×4×4 wavevectors, with the long-ranged forces of the Born charges. A mode's diffusivity sums its couplings to the others by the heat flux, and we gave that sum's delta function a Gaussian's standard deviation of 0.99 meV, which is four spacings of the lower half of the modes. The modes have Bose–Einstein statistics, and the structure is frozen at every temperature. Anharmonicity, the long free paths of sound waves, any electrons' heat and a film's interfaces are left out.", "known_error": "It usually reads low, and it failed its check on films. For about 55 bulk oxide glasses at room temperature, it gave a median 0.8 of the measured value, and 0.65 to 1.1 for eight in ten. About a quarter of those were measured as diffusivities, which we multiplied by our own heat capacities. For 19 oxide and nitride films the median was 0.8 too, but that range was 0.5 to 1.6, and it predicted the changes between one laboratory's films no better than assuming none. In–Zn and In–Ga–Zn oxides read 0.45 to 0.75, and no oxide of Hf or Zr could be checked. Other temperatures are nearly unchecked, and the cold values can be much lower still, as Si₃N₄'s was at 100 K.", "at_300_k_w_per_m_k": 0.874, "along_x_y_and_z_at_300_k_w_per_m_k": [0.846, 0.823, 0.953], "by_temperature_w_per_m_k": {"100 K": 0.442, "150 K": 0.619, "200 K": 0.74, "250 K": 0.82, "300 K": 0.874, "400 K": 0.937, "500 K": 0.971, "600 K": 0.99}}, "dielectric_response": {"method": "Perturbation theory in r²SCAN+rVV10 by our DFT code, on a shifted 2×2×2 mesh, with the ions' part from the harmonic modes at Γ. One soft mode can dominate that part in a cell.", "known_error": "These weren't themselves checked against measurements. In 356 oxide cells both constants were a median 2% above those of a method in VASP, whose static constant erred by about 25% against measured oxides. That one was 1.6 to 1.8 times too high for five of nine films with much La or Zr, and only 0.4 to 0.6 of the four highest measured constants, those of Nb₂O₅, SrTa₂O₆, LaLuO₃ and a bismuth borate.", "electronic_dielectric_constant": 4.39, "static_dielectric_constant": 27.5, "mean_born_charges_e": {"La": 4.14, "O": -2.59, "Sc": 3.65}}, "run_times": ["r²SCAN+rVV10 relaxation, perturbation theory with a field and Allen–Feldman sums in our DFT code (100 atoms): 645 s on 16 vCPUs (AMD EPYC)."]}